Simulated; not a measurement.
{"formula": "MnFeN2", "space_group": "I-42d", "property": "Bader charges", "method": {"name": "r²SCAN, with Bader's analysis of the density", "program": "our DFT code", "known_error": "In our tests on over 100 crystals, our DFT code's and VASP's mean charges of an element differed by 0.01 e in the median, and by about 0.3 e at most, in perchlorates, where our DFT code's match a calculation with all the electrons."}, "notes": ["A Bader charge is not an oxidation state: in a salt it's usually smaller, and in an alloy it also counts how the atoms share the space.", "Our own script averages the atoms' charges, and gives any maximum of the density on a bond between two like atoms of a non-metal or metalloid to those atoms.", "Electrons between the atoms, as in an electride, count as an atom's unless the density has a maximum there.", "The remaining notes are on the crystal's structure and ground state.", "r²SCAN can give a metal moments that are too large, or that the real one lacks, and can choose the wrong order."], "values": {"mean_charges_e": {"Mn": 1.48, "Fe": 1.36, "N": -1.42}, "mean_basin_volumes_Å3": {"Mn": 9.0, "Fe": 9.7, "N": 12.2}}, "structure": {"cell": {"a": 4.429, "c": 8.789}, "sites": [["Mn", "4a", 0, 0, 0], ["Fe", "4b", 0, 0, 0.5], ["N", "8d", 0.2349, 0.25, 0.125]], "relaxed_in": "r²SCAN", "starting_structure": "a calculated one from the Alexandria database"}, "ground_state": {"method": "r²SCAN", "program": "our DFT code", "energy_above_hull_meV_per_atom": 43, "magnetic_order": "ferrimagnetic"}, "run_times": {"this_property": ["Our DFT code, r²SCAN single point with Bader charges (8 atoms, 1,024 k-points, spin-polarised): 51 s on 4 vCPUs (AMD EPYC)."]}}